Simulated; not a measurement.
{"formula": "NaHgAs", "space_group": "Fddd", "property": "band gap", "method": {"name": "HSE06, without phonons or spin–orbit coupling, but for the values that name the coupling", "program": "dft", "known_error": "In our tests on 150 semiconductors to which it gave 1 to 4 eV, HSE06 missed the measured gap by 0.3 eV on average, and was up to about 1 eV too narrow in ionic ones."}, "notes": ["HSE06's band edges were sought on its k-mesh, at points where the ground state's bands lie at or near their edges, and where its own levels pointed to a narrower gap. So a place that symmetry doesn't fix is usually taken from those bands, and is only rough.", "The change that spin–orbit coupling makes to the gap is from HSE06 made self-consistent with it.", "Coordinates of k are in the reciprocal axes of the conventional cell."], "caution": "The crystal's structure or ground state is in some doubt; see the notes after the results.", "values": {"band_gap_eV": 1.39, "gap_type": "indirect", "valence_top_at": "zone-boundary point k = (0, 1, 0)", "conduction_bottom_at": "Γ", "least_direct_gap_eV": 1.84, "least_direct_gap_at": "near k = (0, 0.84, 0.01)", "band_gap_with_spin_orbit_eV": 1.35, "least_direct_gap_with_spin_orbit_eV": 1.83}, "structure": {"origin_choice": 2, "cell": {"a": 10.118, "b": 10.224, "c": 12.827}, "sites": [["Na", "16g", 0.125, 0.125, 0.488], ["Hg", "16c", 0, 0, 0], ["As", "16f", 0.125, 0.3921, 0.125]], "relaxed_in": "r²SCAN+rVV10", "starting_structure": "a calculated one from the Open Quantum Materials Database"}, "ground_state": {"method": "r²SCAN+rVV10", "program": "dft", "energy_above_hull_meV_per_atom": 20, "band_gap_eV": 1.0, "band_gap_with_spin_orbit_eV": 0.95, "magnetic_order": "none"}, "notes_on_the_results": {"notes": ["The remaining notes are on the crystal's structure and ground state.", "Another structure of this formula, one built by analogy with a form of NaCdAs, in space group Pnma, lies 6 meV per atom below the crystal."]}, "run_times": {"this_property": ["HSE06 single point with band energies, 2 runs (12 atoms): 28 s (16 k-points, bands at 1 k-point) and 31 s (4×4×4 k-mesh, bands at 5 k-points) on 16 vCPUs.", "HSE06+SOC single point with band energies (12 atoms, 16 k-points, bands at 1 k-point): 99 s on 32 vCPUs (Intel Xeon).", "Together these used 69 vCPU-minutes."]}}